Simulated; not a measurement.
{"formula": "YCo2Ge2", "space_group": "I4/mmm", "property": "relaxed structure and formation energy", "method": {"name": "r²SCAN", "program": "dft", "known_error": "On magnetic metals in our tests, it missed measured formation enthalpies by 0.08 eV per atom and volumes by 2% on average."}, "notes": ["A learned potential took the relaxation's first steps, and DFT finished it. No distortion of lower symmetry was looked for, except any that an order of spins or orbitals brings, so the crystal may be unstable against one.", "The hull is built from a list of measured and predicted phases of these elements, in the same method. Most of those were relaxed by a learned potential and then loosely by DFT, which in a few left the potential's cell as it was.", "In our tests the cohesive energies of 22 transition metals missed by 0.4 eV per atom on average, and a compound carries its elements' errors in proportion.", "The states at the Fermi level are averaged over about 0.1 eV.", "The formation energy is relative to hcp Y (ferromagnetic in r²SCAN, unlike the real metal; the moments lower it by about 40 meV per atom), ferromagnetic fcc Co (lower in r²SCAN than its usual form) and diamond Ge.", "Our list of phases has no other structure of this formula, so none was compared.", "r²SCAN puts the magnetic metals Cr, Fe and Co too low in energy beside many of their compounds, so one that has been made can seem unstable, most of all where that element is among its competing phases. In our tests, the formation energies of CoSb, Co₂P, Zr₂Co, HfCo₂, FeGe, FeSi and Cr₃Si lay about 0.1 to 0.2 eV per atom above measured ones, but those of Pt's alloys with Cr or Fe (CrPt₃, FePt, FePt₃ and Fe₃Pt) lay about as far below.", "r²SCAN can give a metal moments that are too large, or that the real one lacks, and can choose the wrong order."], "caution": "Some of these results are doubtful; see the notes after them.", "values": {"formation_energy_eV_per_atom": -0.557, "energy_above_hull_meV_per_atom": 0, "cohesive_energy_eV_per_atom": 4.82, "band_gap_eV": 0.0, "states_at_fermi_level_per_eV_per_atom": 0.48, "unenhanced_sommerfeld_coefficient_mJ_per_K2_per_mol_of_atoms": 1.14, "density_g_per_cm3": 7.4, "volume_Å3_per_atom": 15.79, "magnetic_order": "antiferromagnetic", "kind_of_order_is_decided_in_this_method": true, "net_moment_μB_per_formula_unit": 0.0, "dimensions_of_bonding": 3, "is_polar": false, "nearest_neighbours_Å": {"Co–Ge": 2.32, "Y–Ge": 3.11}, "neighbours": {"Y": "8 Ge at 3.11 Å and 8 Co at 3.17 Å [2 more Ge at 3.64 Å]", "Co": "4 Ge at 2.32 Å, 4 Co at 2.83 Å and 4 Y at 3.17 Å", "Ge": "4 Co at 2.32 Å, 1 Ge at 2.58 Å and 4 Y at 3.11 Å [1 more Y at 3.64 Å]"}, "lowest_mixture_of_other_formulas": [{"formula": "YCoGe2", "space_group": "Cmcm", "share_of_atoms": 0.8, "formation_energy_eV_per_atom": -0.612, "structure_is_from": "the Materials Project"}, {"formula": "Co", "share_of_atoms": 0.2}], "energy_above_that_mixture_meV_per_atom": -67}, "structure": {"cell": {"a": 4.003, "c": 9.854}, "sites": [["Y", "2a", 0, 0, 0], ["Co", "4d", 0, 0.5, 0.25], ["Ge", "4e", 0, 0, 0.3693]], "relaxed_in": "r²SCAN", "before_relaxation": {"source": "a calculated one from the Materials Project", "space_group": "I4/mmm", "cell": {"a": 3.931, "c": 10.051}, "sites": [["Y", "2a", 0, 0, 0], ["Co", "4d", 0, 0.5, 0.25], ["Ge", "4e", 0, 0, 0.3711]]}}, "measured": ["Measurements find no magnetic order, by magnetisation, on a single crystal (Kong et al., arXiv:1311.3321, 2013)."], "notes_on_the_results": {"notes": ["The relaxed crystal is itself among the listed phases, one from the Materials Project, and the Materials Project or the COD lists a sample in its space group.", "In its magnetic order, a distortion strains the crystal by up to 1.1%, which is averaged out in the structure that is given."]}, "run_times": {"relaxation_and_ground_state": ["r²SCAN single point, 16 runs: from 8 s (5 atoms, 576 k-points, light settings) to 2.5 min (10 atoms, 288 k-points, spin-polarised, light settings) on 4 vCPUs, summing to 13 min.", "r²SCAN single point, 6 runs (spin-polarised): from 23 s (10 atoms, 288 k-points, light settings) to 51 s (10 atoms, 600 k-points) on 16 vCPUs (Intel Xeon), summing to 3.4 min.", "r²SCAN relaxation (5 atoms, 512 k-points, 4 steps): 34 s on 4 vCPUs (Intel Xeon).", "r²SCAN relaxation, 3 runs (10 atoms, 256 k-points, spin-polarised): from 59 s (4 steps) to 2.8 min (6 steps) on 16 vCPUs, summing to 4.8 min.", "r²SCAN single point with band energies (10 atoms, 600 k-points, bands at 252 k-points, spin-polarised): 76 s on 16 vCPUs (Intel Xeon).", "Together these used 3.4 vCPU-hours."]}}